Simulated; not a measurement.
{"series": "CH2CH2I*, on the clean faces of conductors", "what_changes": "the face", "about": "These values are gathered from the members' own records, and the series may have further members that aren't given here. A pair of members is compared in the methods that have both. The methods disagree on it if two put it in opposite orders, each by more than any stated margin, and it's otherwise too close to tell if one is within that margin. Signs are counted likewise. A percentage is null where the mean size is within the margin. Agreement between methods doesn't show that they're right.", "quantities": [{"quantity": "the energy of 2 CH4(g) + HI(g) → CH2CH2I* + 2.5 H2(g), in eV", "methods_and_checks": ["Plane-wave PAW DFT. rev-vdW-DF2 made the structures and vibrations, from starts that learned potentials proposed, and r²SCAN+rVV10, optB88-vdW and RPBE are single points on those structures. optB88-vdW is close kin to rev-vdW-DF2, so their agreement shows little, and RPBE has no dispersion, so it binds large fragments too weakly. A star marks what is adsorbed. Each fragment is alone in its cell on a clean face, where a film that grows is crowded and rough. Energies are electronic, with no zero-point energy unless they say so. Against 9 binding energies of H, O and small molecules on Ru, Rh and Ir, derived from measurements, the mean absolute error was 0.33 eV (29% of the mean size) in rev-vdW-DF2, 0.49 (43%) in r²SCAN+rVV10, 0.33 (29%) in optB88-vdW and 0.29 (25%) in RPBE. In rev-vdW-DF2, all of them were too strong. RPBE's error is mostly that of NH₃ and two alkanes, which it binds too weakly or not at all. In rev-vdW-DF2, 7 differences between them of over 0.2 eV (0.61 on average) were 25% off, and 100% had the right sign. So rev-vdW-DF2 missed our pass mark (0.2 eV and 25%, with differences under 50% off and 85% right in sign). Trends between faces are barely tested. No measured case had a halogen, a precursor or a large ligand, or was on Mo or a compound."], "members": [{"member": "Ir(111)", "rev-vdW-DF2": 0.41, "r²SCAN+rVV10": 0.33, "optB88-vdW": 0.4, "RPBE": 1.79}, {"member": "Mo(110)", "note": "In DFT 4 of its 5 starts didn't stay whole, and the lowest of those became C2H4* + I*, so this minimum may be a high and short-lived one, whose energy is no guide to how strongly the face binds it.", "rev-vdW-DF2": 0.86, "r²SCAN+rVV10": 0.93, "optB88-vdW": 0.85, "RPBE": 1.88}, {"member": "Ni(111)", "note": "In DFT 2 of its 5 starts didn't stay whole, and the lowest of those became C2H4* + I*, so this minimum may be a high and short-lived one, whose energy is no guide to how strongly the face binds it.", "rev-vdW-DF2": 1.42, "r²SCAN+rVV10": 1.46, "optB88-vdW": 1.41, "RPBE": 2.51}, {"member": "Pt(111)", "rev-vdW-DF2": 0.43, "r²SCAN+rVV10": 0.29, "optB88-vdW": 0.46, "RPBE": 1.91}, {"member": "W(110)", "note": "In DFT 3 of its 5 starts didn't stay whole, and the lowest of those became C2H4* + I*, so this minimum may be a high and short-lived one, whose energy is no guide to how strongly the face binds it.", "rev-vdW-DF2": 0.05, "r²SCAN+rVV10": -0.06, "optB88-vdW": 0.15, "RPBE": 1.41}], "agreement": {"margin": 0.05, "all methods but RPBE": {"on_each_member's_sign": {"agree": 4, "disagree": 1}, "on_each_pair's_order": {"agree": 9, "disagree": 0, "too_close_to_tell": 1}}, "all methods": {"on_each_member's_sign": {"agree": 4, "disagree": 1}, "on_each_pair's_order": {"agree": 8, "disagree": 0, "too_close_to_tell": 2}}, "r²SCAN+rVV10 against rev-vdW-DF2": {"on_each_member's_sign": {"agree": 4, "disagree": 0, "too_close_to_tell": 1}, "on_each_pair's_order": {"agree": 9, "disagree": 0, "too_close_to_tell": 1}, "mean_difference": -0.044, "mean_absolute_difference_as_percent_of_the_mean_size": 13.9, "mean_absolute_difference_in_changes_between_members_as_percent_of_their_mean_size": 17.9}, "optB88-vdW against rev-vdW-DF2": {"on_each_member's_sign": {"agree": 4, "disagree": 0, "too_close_to_tell": 1}, "on_each_pair's_order": {"agree": 9, "disagree": 0, "too_close_to_tell": 1}, "mean_difference": 0.02, "mean_absolute_difference_as_percent_of_the_mean_size": 5.0, "mean_absolute_difference_in_changes_between_members_as_percent_of_their_mean_size": 8.2}, "RPBE against rev-vdW-DF2": {"on_each_member's_sign": {"agree": 4, "disagree": 0, "too_close_to_tell": 1}, "on_each_pair's_order": {"agree": 8, "disagree": 0, "too_close_to_tell": 2}, "mean_difference": 1.27, "mean_absolute_difference_as_percent_of_the_mean_size": 199.7, "mean_absolute_difference_in_changes_between_members_as_percent_of_their_mean_size": 37.9}}}]}